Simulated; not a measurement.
{"fragment": "I", "formula": "I", "covered_by": "CO*, 6 in the cell, or 5.7 a nm²", "face": "δ-Ni₂Si(100)", "about": "Part of a network of reactions for the thermal atomic layer deposition of Ni2Si on itself. The slab was cut from the crystal at rev-vdW-DF2's lattice (a = 5.016, b = 3.715, c = 7.040 Å), and is 6.9 Å thick, with its lowest 44% of atoms held and Ni outermost. In rev-vdW-DF2 it had the lowest surface energy, by only 1 to 3%, of 57 endings of 9 low-index faces that aren't polar, each in its smallest cell, at chemical potentials midway between those of the film's equilibria with its two neighbouring solids. In rev-vdW-DF2's tests of this slab with Cl, CO and an adatom, a finer k-mesh than the energies' moved an energy of adsorption by up to 0.007 eV (0.5%), a wider cell (where the site was the same) by 0.009 eV (0.7%), and more held layers by 0.07 eV (5.0%), where the percentages are of those energies' mean size. The film is taken to be this form of the crystal, though it may grow in another, or be amorphous.", "method": "Plane-wave PAW DFT in our DFT code. rev-vdW-DF2 made the structures and vibrations, from starts that learned potentials proposed, and r²SCAN+rVV10, optB88-vdW and RPBE are single points on those structures. optB88-vdW is close kin to rev-vdW-DF2, so their agreement shows little. RPBE has no dispersion, so it binds large fragments too weakly, to the slab and to each other. A star marks what is adsorbed. Energies are electronic, with no zero-point energy unless they say so. PET-MAD ran with D3 dispersion. The slab is Ni48Si24, with its lowest 32 atoms held, in a cell of 1.05 nm² by 22.5 Å, with a dipole correction. Its k-mesh is 2×2 shifted for structures and 3×3 for energies, which are extrapolated from a Gaussian smearing of 0.2 eV. Each energy had a search for lower electronic states. rev-vdW-DF2's also tested for a magnet, and the other methods have spin only where it found one. In a bond or a structure the slab's atoms are marked (s) and the layer's (l), and z is from the slab's highest atom under the layer alone. Atoms count as bonded within 1.22 times the sum of their covalent radii plus 0.1 Å, and hollows of different stacking aren't told apart. Wavenumbers are with the slab held still, so by the reduced mass the stretch of a bond to one of its atoms is too low, by up to about half where that atom is much the lighter. The layer is held still too, so the stretch of a heavy atom's bond to one of its light atoms can be several times too low. The layer's copies are spectators, and whatever the equation names is added to them. Every structure has that same count, which stay whole on the slab but are arranged anew, and its energy is taken against the layer alone, as its own search arranged it, which needn't be the lowest way. What is added can squeeze the spectators into the rest of a small cell, which can cost more than on a wide face at this coverage. Only a metal atom that is added, bare or in a complex, may bond to spectators, and not if one of its ligands is their like. Any other bond to one counts as another species, and so as another step. Whether such a layer would form, or last at a process's temperature, isn't tested here.", "the_layer_alone_in_rev-vdW-DF2": {"copies_by_their_bonds": {"C to 1 Ni": 6}}, "known_errors": ["Against 9 binding energies of H, O and small molecules on Ru, Rh and Ir, derived from measurements, the mean absolute error was 0.33 eV (29% of the mean size) in rev-vdW-DF2, 0.49 (43%) in r²SCAN+rVV10, 0.33 (29%) in optB88-vdW and 0.29 (25%) in RPBE. In rev-vdW-DF2, all of them were too strong. RPBE's error is mostly that of NH₃ and two alkanes, which it binds too weakly or not at all. In rev-vdW-DF2, 7 differences between them of over 0.2 eV (0.61 on average) were 25% off, and 100% had the right sign. So rev-vdW-DF2 missed our pass mark (0.2 eV and 25%, with differences under 50% off and 85% right in sign). Trends between faces are barely tested. No measured case had a halogen, a precursor or a large ligand, or was on Mo or a compound.", "That check is of clean faces. Among spectators only two values were checked, water's binding among O on Ru and CO's barrier to burning among O on Rh (with 0.44 of a layer, against the measured 0.5), and the mean absolute error was 0.18 eV (20% of the mean size) in rev-vdW-DF2, 0.33 (37%) in r²SCAN+rVV10, 0.18 (21%) in optB88-vdW and 0.27 (30%) in RPBE. These are too few for a pass.", "A lower arrangement may exist. A fragment that is no step's reactant has seldom had such a start.", "Of 161 random states and tops on covered faces, a search twice as long from another seed found one lower by over 0.1 eV for 29 (18%), by 1.12 eV at most, and only a higher one for 25. It found one for 1 of the 2 that had none.", "In 14 random cases with no spin in the narrower cells, VASP's r²SCAN+rVV10 gave the saddles' heights over their two ends within 0.008 eV of this program's on average (1.0% of their mean size), and 0.04 eV at worst."], "search": "The learned potential PET-MAD relaxed 64 starts, and then 32 changes to the lowest. Another learned potential relaxed the lowest again. DFT relaxed 5 of the proposed structures.", "reaction": "I(g) → I*", "its_energy_eV": {"covered": {"rev-vdW-DF2": -2.53, "r²SCAN+rVV10": -2.62, "optB88-vdW": -2.53, "RPBE": -1.83, "range": "0.79 eV, 33% of their mean size (0.09 eV without RPBE)", "signs": "agree"}, "clean": {"rev-vdW-DF2": -3.11, "r²SCAN+rVV10": -3.24, "optB88-vdW": -3.06, "RPBE": -2.54}}, "rise_from_the_clean_face_eV": {"rev-vdW-DF2": 0.58, "r²SCAN+rVV10": 0.62, "optB88-vdW": 0.53, "RPBE": 0.71, "range": "0.18 eV, 30% of their mean size (0.09 eV without RPBE)", "signs": "agree"}, "in_rev-vdW-DF2": {"bonded": "I to 2 Ni", "bonded_on_the_clean_face": "I to 2 Ni", "bonds_to_the_slab_Å": {"I1–Ni(s)": [2.54, 2.6]}, "bader_charge_e": -0.22, "work_function_eV": {"the_layer_alone": 5.7, "with_it": 5.64}, "wavenumbers_cm-1": "43 64 126", "to_the_nearest_spectators_Å": ["I1–C(l) 3.97", "I1–C(l) 3.97", "I1–C(l) 4.22"], "structure_Å": "I1 0.00 0.00 1.92; Ni(s) 0.63 0.66 -0.52; Ni(s) -1.11 -1.17 -0.04; C(l) -1.88 3.45 1.35; C(l) 3.54 -1.70 1.35; C(l) 1.33 -4.00 1.72"}, "run_times": ["a search for a fragment's layers with the learned potential PET-MAD (112 atoms): 4,357 s on 16 vCPUs (AMD EPYC).", "anneals by molecular dynamics, and relaxations with a learned potential, and not DFT (84 atoms): 110 s on one shared H100.", "relaxations with a learned potential, and not DFT, 2 runs (84 to 85 atoms): 1 to 2 s each on one shared H100.", "rev-vdW-DF2 relaxation of a slab in our DFT code, 10 runs (84 to 85 atoms): 57 to 281 s each on 16 vCPUs (AMD EPYC, Intel Xeon).", "rev-vdW-DF2 single point on a slab in our DFT code, with a search for lower electronic states, 4 runs (84 to 85 atoms): 34 to 1,029 s each on 16 vCPUs (AMD EPYC, Intel Xeon).", "a search for a fragment's poses with the learned potential PET-MAD (73 atoms): 57 s on 16 vCPUs (AMD EPYC).", "a search for a fragment's poses among spectators with the learned potential PET-MAD (85 atoms): 293 s on 16 vCPUs (AMD EPYC).", "r²SCAN+rVV10 single point on a slab in our DFT code, with a search for lower electronic states, 2 runs (84 to 85 atoms): 208 to 209 s each on 16 vCPUs (AMD EPYC, Intel Xeon).", "optB88-vdW single point on a slab in our DFT code, with a search for lower electronic states, 2 runs (84 to 85 atoms): 53 to 62 s each on 16 vCPUs (AMD EPYC).", "RPBE single point on a slab in our DFT code, with a search for lower electronic states, 2 runs (84 to 85 atoms): 42 to 68 s each on 16 vCPUs (AMD EPYC, Intel Xeon).", "rev-vdW-DF2 force constants of an adsorbate by finite differences in our DFT code (85 atoms): 109 s on 16 vCPUs (Intel Xeon)."]}